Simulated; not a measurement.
{"formula": "Cs2Pa3PuO12", "space_group": "R-3m", "property": "magnetic ground state among collinear orders", "method": {"name": "r²SCAN", "program": "dft", "known_error": "On compounds of Ce, Yb and the actinides in our tests, it told rightly whether a magnet has a net moment or is an antiferromagnet in 29 of 41, and gave moments to 30 of 43 that have no magnetic order."}, "notes": ["The moments are spins alone, and a site's is that within a sphere whose radius is about 0.4 of its atom's shortest bond.", "A label such as O1 counts that element's sites, in the structure's order.", "The values with spin–orbit coupling rest on a further run, with no atom moved and the spins started along c. All the others leave it out. A small change in an actinide's spin doesn't show that the coupling matters little.", "Few compounds of Pa have been made, so a missing competing phase is likelier than usual.", "A partly filled 5f shell has several states in r²SCAN, and a calculation can end in one that is up to 0.1 eV per atom above the lowest, with another gap and another ranking of the magnetic orders.", "The moments on plutonium are the spins alone, without the orbital moment, which opposes the spin and is usually as large or larger. The real moments on plutonium, and their order, may be quite different, or they may vanish.", "r²SCAN puts the filled 5f levels of plutonium too high and the empty ones too low, so the real gap may be much wider than r²SCAN's, as it was by 1.5 to 2 eV in our tests of three dioxides.", "With spin–orbit coupling a gap in r²SCAN is usually too narrow, so it needn't be nearer the real one than the gap without."], "caution": "Some of these results are doubtful; see the notes after them.", "values": {"magnetic_order": "antiferromagnetic", "kind_of_order_is_decided_in_this_method": true, "net_moment_μB_per_formula_unit": 0.0, "site_moments_μB": {"Pu": [1.17, -1.17], "O1": [0.06, -0.06]}, "with_spin_orbit": {"sizes_of_spin_moments_μB": {"Pu": 1.08}}, "without_it_on_the_same_k_points": {"sizes_of_spin_moments_μB": {"Pu": 1.17}}, "list_of_orders": [{"order": "the ground state's order (spins opposed in none of the Pu–Pu pairs at 7.97 Å and all at 8.00 Å)", "energy_meV_per_magnetic_atom": -1.1}, {"order": "spins opposed in 2/3 of the Pu–Pu pairs at 7.97 Å and 2/3 at 8.00 Å", "energy_meV_per_magnetic_atom": -0.8}, {"order": "spins opposed in 2/3 of the Pu–Pu pairs at 7.97 Å and 1/3 at 8.00 Å", "energy_meV_per_magnetic_atom": -0.4}, {"order": "parallel spins", "energy_meV_per_magnetic_atom": 0}]}, "structure": {"cell": {"a": 7.973, "c": 19.64}, "sites": [["Cs", "6c", 0, 0, 0.3796], ["Pa", "9d", 0.5, 0, 0.5], ["Pu", "3a", 0, 0, 0], ["O", "18h", 0.119, 0.881, 0.9423], ["O", "18h", 0.1274, 0.8726, 0.1913]], "relaxed_in": "r²SCAN", "starting_structure": "a calculated one from the Alexandria database"}, "ground_state": {"method": "r²SCAN", "program": "dft", "energy_above_hull_meV_per_atom": 27}, "notes_on_the_results": {"notes": ["By their coarse meshes of k-points, the list's energies can be several meV off.", "Spins are parallel out to 7.97 Å, and opposed in all of the Pu–Pu pairs at 8.00 Å and in all at 11.30 Å. The spins form alternating (001) layers, 6.5 Å apart. With its spins parallel, the net moment is 1.00 μB per formula unit, which counts the spin outside the spheres too. The spins lie 8.0 Å or more apart and hardly couple, so they would be paramagnetic at all but the lowest temperatures.", "This is the lowest state found from five collinear starts. The list's distances and energies, per Pu, are from rougher runs with fewer k-points, on the structure relaxed from parallel spins. With the full k-points, and relaxed only where that promised a gain, this state lies 1.0 meV per Pu below parallel spins. Relaxing this order promised next to no gain, so its structure is the one to which the parallel start relaxed. The list leaves out the state without moments, which lies at +703.", "The ground state's band edges weren't searched for again with spin–orbit coupling, so its gap with that may be too wide."]}}